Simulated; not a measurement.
{"formula": "HfB2", "space_group": "P6/mmm", "property": "the elastic constants, and the bulk, shear and Young's moduli", "method": {"name": "small strains, starting from the crystal as relaxed in RPBE", "program": "our DFT code", "run_in": "RPBE", "as_run": ["Our DFT code strained the relaxed crystal, in RPBE."], "in_general": "The cell is strained slightly along each independent direction, its atoms are relaxed, and the elastic constants are read from the stresses, in the ground state's own method and magnetic order. The moduli are Hill's means for a dense polycrystal at 0 K. They say how a perfect crystal gives at first, and nothing of when it yields or breaks. Our DFT code, VASP or ABINIT gives the forces and stresses, and our own scripts fit the constants to them. Outside our DFT code they also relax the atoms, and they correct VASP's stress for its cutoff."}, "notes": ["Our DFT code strained the relaxed crystal, in RPBE."], "values": {"bulk_modulus_in_GPa": 239, "shear_modulus_in_GPa": 232, "Young's_modulus_in_GPa": 527}, "structure": {"cell": {"a": 3.163, "c": 3.508}, "sites": [["Hf", "1a", 0, 0, 0], ["B", "2d", "1/3", "2/3", 0.5]], "relaxed_in": "RPBE", "starting_structure": "a measured one from the Crystallography Open Database"}, "notes_on_the_results": {"notes": ["Elastic constants in GPa (atoms relaxed under strains of about 2%, x along a and y in the plane of a and b): C₁₁ = 575, C₁₂ = 63.8, C₁₃ = 115, C₃₃ = 426, C₄₄ = 247.", "A polycrystal, by Hill's mean: bulk modulus 239 GPa, shear modulus 232 GPa, Young's modulus 527 GPa, Poisson's ratio 0.13."]}, "run_times": {"this_calculation": ["Our DFT code, RPBE relaxation in a fixed cell for the elastic constants, 2 runs (3 atoms, 11,109 k-points, 1 step): 4 s each on 4 vCPUs (AMD EPYC).", "Our DFT code, RPBE relaxation in a fixed cell for the elastic constants, 2 runs (3 atoms, 11,109 k-points, 3 steps): 19 to 34 s each on 16 vCPUs.", "Together these used 15 vCPU-minutes."]}}